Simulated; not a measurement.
{"formula": "CsSn2VF8", "space_group": "P-1", "property": "effective masses", "method": {"name": "r²SCAN+U without spin–orbit coupling or phonons, as the bare bands' conductivity masses, averaged over each edge's carriers at 300 K", "program": "The DFT code and BoltzTraP2 26.3.1"}, "notes": ["A carrier's mass is the harmonic mean over directions.", "The distance to the next band is the least at one k-point, among the states within 0.1 eV of the edge.", "A density-of-states mass is that of one band with both spins which would hold as many carriers.", "The moments are held in their order, which a real crystal may have lost at 300 K. Another order, even of nearly the same energy, can halve or double a heavy mass.", "Values are capped at 50 mₑ. A heavier mass is only rough, and the interpolation's noise can make it far too light.", "These masses can depend strongly on the U, and with the same U two codes differed by a quarter in one of our tests. Real carriers in such a crystal may hop as small polarons, which are left out.", "Coordinates of k are in the reciprocal axes of the conventional cell.", "The remaining notes are on the crystal's structure and ground state.", "In our tests on five chlorides and bromides, the gap in r²SCAN with a U was up to 1.5 eV too narrow. We have tested no fluoride, whose gap may be several eV too narrow.", "r²SCAN+U can choose the wrong magnetic order, or give one to a crystal that really has none."], "caution": "Some of these results are doubtful; see the notes after them.", "values": {"electron_mass_mₑ": 50, "electron_masses_by_direction_mₑ": {"at 9° from [1−1−1]": 34, "at 5° from [1−11]": 40, "at 2° from [110]": "over 50"}, "electron_density_of_states_mass_mₑ": 15, "effective_density_of_conduction_states_at_300_K_per_cm3": 1.5e+21, "conduction_bottom_at": "Γ", "distance_to_the_next_conduction_band_of_its_spin_eV": 1.36, "distance_to_the_conduction_bottom_of_the_other_spin_eV": 1.13, "hole_mass_mₑ": 14, "hole_masses_by_direction_mₑ": {"at 14° from [110]": 6.8, "at 19° from [1−10]": 17, "at 2° from the normal to the ab plane": "over 50"}, "hole_density_of_states_mass_mₑ": 8.0, "effective_density_of_valence_states_at_300_K_per_cm3": 5.7e+20, "valence_top_at": "zone-boundary point k = (0, 0.5, 0.5)", "distance_to_the_next_valence_band_of_its_spin_eV": 0.01, "distance_to_the_valence_top_of_the_other_spin_eV": 0.81}, "structure": {"cell": {"a": 4.892, "b": 5.301, "c": 8.424, "alpha": 82.49, "beta": 87.37, "gamma": 88.03}, "sites": [["Cs", "1a", 0, 0, 0], ["Sn", "2i", 0.5155, 0.5119, 0.2755], ["V", "1b", 0, 0, 0.5], ["F", "2i", 0.1928, 0.8148, 0.3461], ["F", "2i", 0.248, 0.2987, 0.4384], ["F", "2i", 0.2469, 0.8745, 0.6668], ["F", "2i", 0.2641, 0.4253, 0.1068]], "relaxed_in": "r²SCAN+U (U = 1 eV on V)", "starting_structure": "a calculated one from the Alexandria database"}, "ground_state": {"method": "r²SCAN+U", "program": "dft", "energy_above_hull_meV_per_atom": 55, "magnetic_order": "ferromagnetic", "kind_of_order_is_decided_in_this_method": false}, "notes_on_the_results": {"notes": ["Electrons, whose edge lies at Γ: 34.3 mₑ at 9° from [1−1−1], 39.5 at 5° from [1−11] and 170 at 2° from [110], with a harmonic mean of 49.6. Their density-of-states mass, that of one band with both spins which would hold as many carriers as all their valleys do, is 15.0 mₑ. At the edge's own wavevector, the next band of its spin lies 1.39 eV higher. Among the states within 0.1 eV of the edge, that vertical distance falls to about 1.36 eV. The other spin's edge lies about 1.13 eV higher.", "Holes, whose edge lies at the zone-boundary point k = (0, 0.5, 0.5): 6.78 mₑ at 14° from [110], 17.1 at 19° from [1−10] and 93 at 2° from the normal to the ab plane, with a harmonic mean of 13.8. Their density-of-states mass, that of one band with both spins which would hold as many carriers as all their valleys do, is 8.04 mₑ. At the edge's own wavevector, the next band of its spin lies 0.13 eV lower. Among the states within 0.1 eV of the edge, that vertical distance falls to about 0.01 eV. The other spin's edge lies about 0.81 eV lower.", "HSE06 puts the valence top at zone-boundary point k = (0, 0.5, 0), so the holes' masses may differ from these.", "The gap of these bands, 1.82 eV, is well under HSE06's, 3.41, but HSE06 can overstate the gaps of such compounds, so either may be the nearer.", "The remaining notes are on the crystal's structure and ground state.", "Started from a learned potential's guess instead, DFT relaxes the crystal into another form, with space group P-1 and 18.67 Å³ per atom, which is 6 meV per atom lower, and which the energy above the hull doesn't count.", "The magnetic order is undecided, since the lowest states are too close to rank with confidence."], "on_the_method": {"known_error": "We have no test on magnets or on bands as narrow as its electrons' and holes', whose masses depend strongly on the functional and the U, and whose real carriers often hop as small polarons."}}, "run_times": {"this_property": ["r²SCAN+U single point with band energies, 5 runs (12 atoms, 196 k-points, spin-polarised): from 32 s to 45 s (both of those: bands at 320 k-points) on 16 vCPUs (Intel Xeon), summing to 3.1 min.", "BoltzTraP2, band interpolation and Boltzmann transport (12 atoms, 3 bands, 319 irreducible k-points): 3 s on 4 vCPUs (Intel Xeon).", "Together these used 49 vCPU-minutes."]}}